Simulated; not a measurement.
{"formula": "Ta1.25Nb3.75Si3", "space_group": "I4/mcm", "property": "random alloy", "of": {"alloy": "(Ta1-xNbx)5Si3", "x": 0.75}, "method": {"name": "r²SCAN on a special quasirandom cell of 64 atoms, at 0 K and without the entropy of mixing", "program": "The DFT code, and icet 4.0 for the arrangement", "known_error": "We have no test on such alloys, and in our tests on eight alloys of two metals, the mixing energy missed the measured or fitted one by 17 meV per atom on average, and by 48 in Cu–Au."}, "notes": ["Neither end member was found to have moments, and the cell was calculated without spin.", "Ta is spread evenly over 2 kinds of site, though real atoms may prefer one.", "The formation energy is relative to bcc Nb, bcc Ta and diamond Si."], "structure": {"cell": {"a": 6.571, "c": 11.873}, "sites": [[{"Ta": 0.25, "Nb": 0.75}, "4c", 0, 0, 0], [{"Ta": 0.25, "Nb": 0.75}, "16l", 0.1661, 0.6661, 0.149], ["Si", "4a", 0, 0, 0.25], ["Si", "8h", 0.3711, 0.8711, 0]], "relaxed_in": "r²SCAN", "starting_structure": "one between the relaxed Ta5Si3 and Nb5Si3, both begun in the structure of Ta5Si3, which is a measured one from the Crystallography Open Database"}, "values": {"mixing_energy_meV_per_atom": -1.2, "interaction_parameter_eV_per_shared_site": -0.01, "formation_energy_eV_per_atom": -0.722, "density_g_per_cm3": 8.54, "volume_Å3_per_atom": 16.02, "volume_above_vegards_law_percent": 0.0}, "ground_state": {"method": "r²SCAN", "program": "dft", "energy_above_hull_meV_per_atom": 9}, "notes_on_the_results": {"notes": ["Among measured and predicted phases the hull is of TaNb4Si3 (I4/mcm) and Ta5Si3 (I4/mcm), and lies 10 meV per atom below the end members in this structure, from which the mixing energy is taken.", "The mixing energy takes the end members on the cell's own k-points, and would be −1.3 meV per atom with them on their usual meshes. In our tests on small cells of metals, the k-points left errors of up to 4 meV per atom in the mixing energy.", "The structure is the supercell's average, in Ta5Si3's symmetry, and the atoms lie up to 0.02 Å from its sites. A learned potential took the relaxation's first steps, and DFT finished it."]}, "run_times": {"this_property": ["r²SCAN single point, 4 runs (16 atoms): from 9 s (36 k-points, spin-polarised) to 16 s (147 k-points, spin-polarised, light settings) on 4 vCPUs (AMD EPYC), summing to 50 s.", "r²SCAN single point (16 atoms, 432 k-points): 8 s on 16 vCPUs (AMD EPYC).", "r²SCAN relaxation, 2 runs (16 atoms): 9 s (144 k-points, 5 steps) and 10 s (432 k-points, 3 steps) on 16 vCPUs (AMD EPYC).", "r²SCAN single point with band energies (16 atoms, 200 k-points, bands at 90 k-points): 10 s on 16 vCPUs (AMD EPYC).", "r²SCAN single point with density of states (16 atoms, 75 k-points, 600-point k-mesh for the density of states): 9 s on 16 vCPUs (AMD EPYC).", "r²SCAN+SOC single point with density of states (16 atoms, 75 k-points, 600-point k-mesh for the density of states): 17 s on 16 vCPUs (AMD EPYC).", "The learned potential PET-MAD, first guess at the structure, which DFT may not use (16 atoms): 11 s on 4 vCPUs (AMD EPYC).", "r²SCAN single point, 4 runs (16 atoms): from 8 s (147 k-points, light settings) to 23 s (147 k-points, spin-polarised, light settings) on 4 vCPUs (AMD EPYC), summing to 54 s.", "r²SCAN single point, 4 runs: from 6 s (16 atoms, 432 k-points) to 3.2 min (64 atoms, 120 k-points) on 16 vCPUs (AMD EPYC), summing to 4.9 min.", "r²SCAN relaxation, 2 runs: 9 s (16 atoms, 144 k-points, 5 steps) and 2.4 min (64 atoms, 48 k-points, 4 steps) on 16 vCPUs (AMD EPYC).", "r²SCAN single point with band energies (16 atoms, 200 k-points, bands at 90 k-points): 12 s on 16 vCPUs (AMD EPYC).", "The learned potential PET-MAD, relaxations of the shaken end members, with the choice of their supercell, 2 runs: 39 s (64 atoms) and 63 s (128 atoms) on 4 vCPUs (AMD EPYC).", "HSE06 single point with band energies, 2 runs (16 atoms, 75 k-points, bands at 8 k-points): 29 to 32 s each on 16 vCPUs (AMD EPYC).", "icet and the learned potential PET-MAD, search for a special quasirandom structure, and its relaxation to start DFT from (64 atoms): 38 s on 4 vCPUs (AMD EPYC).", "Together these used 2.9 vCPU-hours.", "Of these, the runs added for a random alloy's supercell (methods run: r²SCAN, a learned potential, HSE06) used 2.7 vCPU-hours.", "A calculation may also rest on runs that weren't added for it.", "Its runs, timed or not, include those on its pure end members."]}}